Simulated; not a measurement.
{"material": "amorphous Ge₀.₉Hf₀.₁O₂ on GaN", "family": "amorphous insulators on GaN and silicon carbide", "design": {"channel": "GaN", "host": "Ge", "guest": "Hf", "share": 0.1, "nitrogen": 0}, "what": "one periodic stack of amorphous Ge₀.₉Hf₀.₁O₂ and GaN(0001), with two interfaces", "formula": "Ga120Hf4Ge36H18N120O89", "method": "Quenched from the melt with the learned potential PET-MAD, and partly relaxed in r²SCAN with the channel's inner planes held. The barriers use this stack's line-up, HSE06 edges for the channel, and dielectric-dependent PBE0 edges for the vibrating glass. The channel is two mirrored halves, whose backs are capped with hydrogen and face each other across a gap.", "check_against_measurements": {"summary": "Barriers for holes were compared with 18 photoemission values from three groups, mostly of simple oxides on GaN. A change of insulator within one group's values was 0.63 eV off, against 1.03 eV for predicting no change, but among the metal oxides alone it was hardly better than predicting no change. Barriers for electrons failed the same check (1.6 eV off, no better than no change), and oxynitrides, the interface's own dipole and the other properties are unchecked.", "properties": {"barrier for holes": {"bar": "missed, with an error in a change of 0.63 eV, where 0.5 was allowed and predicting no change gives 1.03", "least_change_taken_as_resolved": "0.65 eV"}}, "failed": {"barrier for electrons": "an error in a change of 1.63 eV, against a bar of 0.50 and 1.60 for predicting no change"}}, "known_limit": "Against 12 measured cases on GaN and SiC, ten of this method's conduction edges were within about 0.8 eV, as often high as low. MgO's was about 3 eV too low, and that of an oxide of Al and Ti 1.5 eV too high. So a change in the barrier for electrons between insulators was no better than predicting none.", "caveats": ["By our own rule, a cell is partly crystallised if its cations' strongest Bragg peak is over half a perfect crystal's. Glassy ones have 0.15 to 0.4 of it, and some lie between.", "The hybrid's gaps of these glasses can miss those of real films by about 2 eV either way. Silica's is 9.9 eV against a measured 8.9 (Afanas'ev and Stesmans, 2000), and MgO's barriers on GaN are 2.3 eV for holes and 0.1 for electrons, against a measured 1.2 and 2.8 (Supardan and colleagues, 2019)."], "quench_ps": 13.8, "partly_crystallised": false, "strongest_bragg_peak_of_the_cations": 0.184, "barriers_ev": {"electrons": 1.431, "holes": 2.169}, "r2scan_gap_at_one_k_point_ev": 2.32, "largest_force_left_ev_angstrom": 0.092, "structure_from_learned_potential": {"lattice_angstrom": [[9.567, 5.524, 0.0], [-9.567, 5.524, 0.0], [0.0, 0.0, 48.328]], "sites_fractional": [["Ga", 0.0015, 0.5048, 0.5823], ["Ga", 0.1654, 0.8363, 0.5779], ["Ga", 0.9949, 0.0017, 0.5833], ["Ga", 0.1779, 0.3334, 0.5816], ["Ga", 0.3313, 0.669, 0.5794], ["Ga", 0.3292, 0.1644, 0.5791], ["Ga", 0.4955, 0.4954, 0.5832], ["Ga", 0.6596, 0.8304, 0.5807], ["Ga", 0.5031, 0.008, 0.5788], ["Ga", 0.6652, 0.3373, 0.5784], ["Ga", 0.8299, 0.6748, 0.5809], ["Ga", 0.8274, 0.1617, 0.5806], ["N", 0.1647, 0.6686, 0.5667], ["N", 0.3337, 0.0011, 0.5664], ["N", 0.1629, 0.1633, 0.5669], ["N", 0.3354, 0.5063, 0.567], ["N", 0.4979, 0.838, 0.5675], ["N", 0.4949, 0.3317, 0.5671], ["N", 0.6605, 0.666, 0.5666], ["N", 0.8291, 0.9952, 0.5675], ["N", 0.6681, 0.1706, 0.5655], ["N", 0.8355, 0.5073, 0.5685], ["N", 0.0008, 0.8395, 0.5675], ["N", 0.0023, 0.3331, 0.5709], ["Ga", 0.1664, 0.6664, 0.5265], ["Ga", 0.3337, 0.0005, 0.5262], ["Ga", 0.1654, 0.1657, 0.5269], ["Ga", 0.3345, 0.5007, 0.527], ["Ga", 0.5004, 0.8338, 0.5269], ["Ga", 0.4991, 0.334, 0.5269], ["Ga", 0.6653, 0.6662, 0.5271], ["Ga", 0.833, 0.9985, 0.5273], ["Ga", 0.6671, 0.167, 0.526], ["Ga", 0.8343, 0.5019, 0.5274], ["Ga", 0.9993, 0.8347, 0.5271], ["Ga", 0.0008, 0.3333, 0.5282], ["N", 0.0, 0.5, 0.5136], ["N", 0.1667, 0.8333, 0.5136], ["N", 0.0, 0.0, 0.5136], ["N", 0.1667, 0.3333, 0.5136], ["N", 0.3333, 0.6667, 0.5136], ["N", 0.3333, 0.1667, 0.5136], ["N", 0.5, 0.5, 0.5136], ["N", 0.6667, 0.8333, 0.5136], ["N", 0.5, 0.0, 0.5136], ["N", 0.6667, 0.3333, 0.5136], ["N", 0.8333, 0.6667, 0.5136], ["N", 0.8333, 0.1667, 0.5136], ["Ga", 0.0, 0.5, 0.4731], ["Ga", 0.1667, 0.8333, 0.4731], ["Ga", 0.0, 0.0, 0.4731], ["Ga", 0.1667, 0.3333, 0.4731], ["Ga", 0.3333, 0.6667, 0.4731], ["Ga", 0.3333, 0.1667, 0.4731], ["Ga", 0.5, 0.5, 0.4731], ["Ga", 0.6667, 0.8333, 0.4731], ["Ga", 0.5, 0.0, 0.4731], ["Ga", 0.6667, 0.3333, 0.4731], ["Ga", 0.8333, 0.6667, 0.4731], ["Ga", 0.8333, 0.1667, 0.4731], ["N", 0.1667, 0.6667, 0.4598], ["N", 0.3333, 1.0, 0.4598], ["N", 0.1667, 0.1667, 0.4598], ["N", 0.3333, 0.5, 0.4598], ["N", 0.5, 0.8333, 0.4598], ["N", 0.5, 0.3333, 0.4598], ["N", 0.6667, 0.6667, 0.4598], ["N", 0.8333, 1.0, 0.4598], ["N", 0.6667, 0.1667, 0.4598], ["N", 0.8333, 0.5, 0.4598], ["N", 0.0, 0.8333, 0.4598], ["N", 1.0, 0.3333, 0.4598], ["Ga", 0.1667, 0.6667, 0.4193], ["Ga", 0.3333, 1.0, 0.4193], ["Ga", 0.1667, 0.1667, 0.4193], ["Ga", 0.3333, 0.5, 0.4193], ["Ga", 0.5, 0.8333, 0.4193], ["Ga", 0.5, 0.3333, 0.4193], ["Ga", 0.6667, 0.6667, 0.4193], ["Ga", 0.8333, 1.0, 0.4193], ["Ga", 0.6667, 0.1667, 0.4193], ["Ga", 0.8333, 0.5, 0.4193], ["Ga", 0.0, 0.8333, 0.4193], ["Ga", 1.0, 0.3333, 0.4193], ["N", 0.0, 0.5, 0.4061], ["N", 0.1667, 0.8333, 0.4061], ["N", 0.0, 0.0, 0.4061], ["N", 0.1667, 0.3333, 0.4061], ["N", 0.3333, 0.6667, 0.4061], ["N", 0.3333, 0.1667, 0.4061], ["N", 0.5, 0.5, 0.4061], ["N", 0.6667, 0.8333, 0.4061], ["N", 0.5, 0.0, 0.4061], ["N", 0.6667, 0.3333, 0.4061], ["N", 0.8333, 0.6667, 0.4061], ["N", 0.8333, 0.1667, 0.4061], ["Ga", 0.0, 0.5, 0.3656], ["Ga", 0.1667, 0.8333, 0.3656], ["Ga", 0.0, 0.0, 0.3656], ["Ga", 0.1667, 0.3333, 0.3656], ["Ga", 0.3333, 0.6667, 0.3656], ["Ga", 0.3333, 0.1667, 0.3656], ["Ga", 0.5, 0.5, 0.3656], ["Ga", 0.6667, 0.8333, 0.3656], ["Ga", 0.5, 0.0, 0.3656], ["Ga", 0.6667, 0.3333, 0.3656], ["Ga", 0.8333, 0.6667, 0.3656], ["Ga", 0.8333, 0.1667, 0.3656], ["N", 0.1667, 0.6667, 0.3524], ["N", 0.3333, 1.0, 0.3524], ["N", 0.1667, 0.1667, 0.3524], ["N", 0.3333, 0.5, 0.3524], ["N", 0.5, 0.8333, 0.3524], ["N", 0.5, 0.3333, 0.3524], ["N", 0.6667, 0.6667, 0.3524], ["N", 0.8333, 1.0, 0.3524], ["N", 0.6667, 0.1667, 0.3524], ["N", 0.8333, 0.5, 0.3524], ["N", 0.0, 0.8333, 0.3524], ["N", 1.0, 0.3333, 0.3524], ["H", 0.3333, 1.0, 0.3312], ["H", 0.1667, 0.1667, 0.3312], ["H", 0.3333, 0.5, 0.3312], ["H", 0.5, 0.8333, 0.3312], ["H", 0.6667, 0.6667, 0.3312], ["H", 0.6667, 0.1667, 0.3312], ["H", 0.8333, 0.5, 0.3312], ["H", 0.0, 0.8333, 0.3312], ["H", 1.0, 0.3333, 0.3312], ["Ga", 0.0065, 0.501, 0.0006], ["Ga", 0.1709, 0.8322, 0.0013], ["Ga", 0.0024, 0.9994, 0.9992], ["Ga", 0.163, 0.3279, 0.9997], ["Ga", 0.343, 0.6652, 0.0031], ["Ga", 0.3347, 0.1624, 0.999], ["Ga", 0.5024, 0.4968, 0.0003], ["Ga", 0.6709, 0.8329, 0.9992], ["Ga", 0.5043, 0.9996, 0.9989], ["Ga", 0.6692, 0.3305, 0.0016], ["Ga", 0.8352, 0.6662, 0.0025], ["Ga", 0.8293, 0.1627, 0.0002], ["N", 0.171, 0.6655, 0.0136], ["N", 0.3358, 0.9972, 0.0135], ["N", 0.1688, 0.1644, 0.0125], ["N", 0.3328, 0.4918, 0.0135], ["N", 0.5079, 0.8364, 0.0136], ["N", 0.4997, 0.3281, 0.0135], ["N", 0.6674, 0.665, 0.0143], ["N", 0.8372, 0.0001, 0.0133], ["N", 0.6648, 0.1644, 0.0144], ["N", 0.8407, 0.5012, 0.0136], ["N", 0.0045, 0.8318, 0.0135], ["N", 0.9972, 0.3321, 0.0131], ["Ga", 0.1668, 0.6666, 0.0541], ["Ga", 0.3345, 0.0004, 0.0535], ["Ga", 0.1671, 0.1661, 0.0531], ["Ga", 0.3332, 0.4978, 0.0538], ["Ga", 0.5024, 0.8353, 0.0537], ["Ga", 0.4994, 0.3322, 0.0535], ["Ga", 0.6661, 0.6668, 0.054], ["Ga", 0.8338, 0.9997, 0.0533], ["Ga", 0.6661, 0.166, 0.054], ["Ga", 0.8344, 0.5001, 0.054], ["Ga", 0.0009, 0.8338, 0.0539], ["Ga", 0.9993, 0.3328, 0.0536], ["N", 0.0, 0.5, 0.067], ["N", 0.1667, 0.8333, 0.067], ["N", 0.0, 0.0, 0.067], ["N", 0.1667, 0.3333, 0.067], ["N", 0.3333, 0.6667, 0.067], ["N", 0.3333, 0.1667, 0.067], ["N", 0.5, 0.5, 0.067], ["N", 0.6667, 0.8333, 0.067], ["N", 0.5, 0.0, 0.067], ["N", 0.6667, 0.3333, 0.067], ["N", 0.8333, 0.6667, 0.067], ["N", 0.8333, 0.1667, 0.067], ["Ga", 0.0, 0.5, 0.1075], ["Ga", 0.1667, 0.8333, 0.1075], ["Ga", 0.0, 0.0, 0.1075], ["Ga", 0.1667, 0.3333, 0.1075], ["Ga", 0.3333, 0.6667, 0.1075], ["Ga", 0.3333, 0.1667, 0.1075], ["Ga", 0.5, 0.5, 0.1075], ["Ga", 0.6667, 0.8333, 0.1075], ["Ga", 0.5, 0.0, 0.1075], ["Ga", 0.6667, 0.3333, 0.1075], ["Ga", 0.8333, 0.6667, 0.1075], ["Ga", 0.8333, 0.1667, 0.1075], ["N", 0.1667, 0.6667, 0.1207], ["N", 0.3333, 1.0, 0.1207], ["N", 0.1667, 0.1667, 0.1207], ["N", 0.3333, 0.5, 0.1207], ["N", 0.5, 0.8333, 0.1207], ["N", 0.5, 0.3333, 0.1207], ["N", 0.6667, 0.6667, 0.1207], ["N", 0.8333, 1.0, 0.1207], ["N", 0.6667, 0.1667, 0.1207], ["N", 0.8333, 0.5, 0.1207], ["N", 0.0, 0.8333, 0.1207], ["N", 1.0, 0.3333, 0.1207], ["Ga", 0.1667, 0.6667, 0.1612], ["Ga", 0.3333, 1.0, 0.1612], ["Ga", 0.1667, 0.1667, 0.1612], ["Ga", 0.3333, 0.5, 0.1612], ["Ga", 0.5, 0.8333, 0.1612], ["Ga", 0.5, 0.3333, 0.1612], ["Ga", 0.6667, 0.6667, 0.1612], ["Ga", 0.8333, 1.0, 0.1612], ["Ga", 0.6667, 0.1667, 0.1612], ["Ga", 0.8333, 0.5, 0.1612], ["Ga", 0.0, 0.8333, 0.1612], ["Ga", 1.0, 0.3333, 0.1612], ["N", 0.0, 0.5, 0.1745], ["N", 0.1667, 0.8333, 0.1745], ["N", 0.0, 0.0, 0.1745], ["N", 0.1667, 0.3333, 0.1745], ["N", 0.3333, 0.6667, 0.1745], ["N", 0.3333, 0.1667, 0.1745], ["N", 0.5, 0.5, 0.1745], ["N", 0.6667, 0.8333, 0.1745], ["N", 0.5, 0.0, 0.1745], ["N", 0.6667, 0.3333, 0.1745], ["N", 0.8333, 0.6667, 0.1745], ["N", 0.8333, 0.1667, 0.1745], ["Ga", 0.0, 0.5, 0.215], ["Ga", 0.1667, 0.8333, 0.215], ["Ga", 0.0, 0.0, 0.215], ["Ga", 0.1667, 0.3333, 0.215], ["Ga", 0.3333, 0.6667, 0.215], ["Ga", 0.3333, 0.1667, 0.215], ["Ga", 0.5, 0.5, 0.215], ["Ga", 0.6667, 0.8333, 0.215], ["Ga", 0.5, 0.0, 0.215], ["Ga", 0.6667, 0.3333, 0.215], ["Ga", 0.8333, 0.6667, 0.215], ["Ga", 0.8333, 0.1667, 0.215], ["N", 0.1667, 0.6667, 0.2282], ["N", 0.3333, 1.0, 0.2282], ["N", 0.1667, 0.1667, 0.2282], ["N", 0.3333, 0.5, 0.2282], ["N", 0.5, 0.8333, 0.2282], ["N", 0.5, 0.3333, 0.2282], ["N", 0.6667, 0.6667, 0.2282], ["N", 0.8333, 1.0, 0.2282], ["N", 0.6667, 0.1667, 0.2282], ["N", 0.8333, 0.5, 0.2282], ["N", 0.0, 0.8333, 0.2282], ["N", 1.0, 0.3333, 0.2282], ["H", 0.3333, 1.0, 0.2493], ["H", 0.1667, 0.1667, 0.2493], ["H", 0.3333, 0.5, 0.2493], ["H", 0.5, 0.8333, 0.2493], ["H", 0.6667, 0.6667, 0.2493], ["H", 0.6667, 0.1667, 0.2493], ["H", 0.8333, 0.5, 0.2493], ["H", 0.0, 0.8333, 0.2493], ["H", 1.0, 0.3333, 0.2493], ["Ge", 0.835, 0.8271, 0.949], ["Ge", 0.4184, 0.7865, 0.8372], ["O", 0.2668, 0.4322, 0.7334], ["O", 0.0457, 0.6973, 0.6652], ["O", 0.4023, 0.3626, 0.9094], ["O", 0.9915, 0.9519, 0.6727], ["O", 0.7976, 0.4556, 0.7586], ["O", 0.9978, 0.7765, 0.7479], ["O", 0.2913, 0.7126, 0.9151], ["O", 0.7692, 0.3177, 0.8556], ["Ge", 0.5752, 0.5214, 0.7771], ["Ge", 0.3419, 0.9999, 0.9466], ["O", 0.5091, 0.4773, 0.7037], ["Ge", 0.0534, 0.3688, 0.9403], ["O", 0.0862, 0.9109, 0.8544], ["O", 0.8548, 0.8919, 0.7242], ["Ge", 0.7666, 0.0377, 0.8762], ["O", 0.6162, 0.0375, 0.8645], ["O", 0.0231, 0.5392, 0.62], ["O", 0.5984, 0.3957, 0.8653], ["O", 0.3107, 0.8134, 0.6561], ["Ge", 0.9047, 0.2941, 0.8374], ["O", 0.9893, 0.9572, 0.9625], ["O", 0.8331, 0.3664, 0.8087], ["O", 0.707, 0.1793, 0.7633], ["O", 0.5971, 0.5131, 0.616], ["O", 0.354, 0.6191, 0.8513], ["Ge", 0.6489, 0.0728, 0.6404], ["O", 0.0072, 0.2264, 0.7135], ["O", 0.6848, 0.817, 0.9618], ["O", 0.3582, 0.6632, 0.9659], ["Ge", 0.0084, 0.0914, 0.6537], ["O", 0.6425, 0.1943, 0.6626], ["O", 0.3092, 0.3642, 0.6108], ["O", 0.4134, 0.6227, 0.666], ["O", 0.1807, 0.2317, 0.6611], ["O", 0.3122, 0.1225, 0.6184], ["Ge", 0.2354, 0.6841, 0.9491], ["O", 0.4745, 0.3348, 0.6563], ["O", 0.6428, 0.4846, 0.8062], ["O", 0.6129, 0.1815, 0.9149], ["O", 0.9311, 0.2037, 0.8088], ["Ge", 0.0963, 0.2248, 0.8006], ["O", 0.6604, 0.2909, 0.6142], ["O", 0.1778, 0.4229, 0.9135], ["O", 0.39, 0.1333, 0.8607], ["O", 0.3459, 0.0706, 0.6678], ["Ge", 0.698, 0.8785, 0.7323], ["O", 0.7015, 0.3606, 0.9644], ["O", 0.1016, 0.2834, 0.9637], ["Ge", 0.2239, 0.4587, 0.8401], ["O", 0.1509, 0.1306, 0.8194], ["O", 0.3421, 0.8547, 0.8596], ["O", 0.6921, 0.6981, 0.6682], ["Ge", 0.0055, 0.7355, 0.8575], ["O", 0.9952, 0.4419, 0.6796], ["O", 0.7835, 0.288, 0.7094], ["O", 0.3095, 0.6753, 0.618], ["O", 0.7955, 0.9042, 0.8653], ["Ge", 0.5394, 0.7849, 0.7921], ["Ge", 0.3844, 0.3707, 0.7279], ["Ge", 0.6567, 0.1437, 0.7284], ["O", 0.1777, 0.846, 0.6179], ["O", 0.4874, 0.1073, 0.7229], ["Ge", 0.2597, 0.8145, 0.8919], ["O", 0.8731, 0.62, 0.7072], ["O", 0.0937, 0.19, 0.7654], ["O", 0.2982, 0.2034, 0.7143], ["Ge", 0.0951, 0.315, 0.7432], ["O", 0.2018, 0.8215, 0.961], ["O", 0.524, 0.4867, 0.9632], ["Ge", 0.3389, 0.0759, 0.7045], ["O", 0.7047, 0.6355, 0.7541], ["O", 0.5863, 0.7576, 0.6182], ["O", 0.8969, 0.3129, 0.9238], ["O", 0.3146, 0.1257, 0.9613], ["O", 0.6927, 0.498, 0.9158], ["O", 0.9131, 0.1853, 0.864], ["O", 0.3788, 0.7825, 0.801], ["Ge", 0.5415, 0.6345, 0.6893], ["Ge", 0.8515, 0.6195, 0.746], ["O", 0.5839, 0.9167, 0.6592], ["O", 0.8867, 0.1514, 0.6633], ["Ge", 0.9099, 0.2661, 0.6909], ["Ge", 0.4479, 0.7623, 0.6437], ["Ge", 0.7593, 0.7593, 0.8841], ["O", 0.1921, 0.9239, 0.7128], ["O", 0.7532, 0.0782, 0.614], ["Ge", 0.6262, 0.3334, 0.6462], ["O", 0.8206, 0.6641, 0.8645], ["O", 0.4835, 0.9945, 0.9607], ["Ge", 0.6725, 0.4893, 0.9512], ["O", 0.5523, 0.7346, 0.7178], ["O", 0.7621, 0.488, 0.6589], ["Hf", 0.992, 0.8485, 0.7071], ["O", 0.4897, 0.6097, 0.7875], ["O", 0.821, 0.6597, 0.9631], ["O", 0.3136, 0.9722, 0.9106], ["O", 0.6938, 0.0186, 0.7162], ["Ge", 0.6846, 0.6767, 0.6322], ["O", 0.4598, 0.3679, 0.7597], ["O", 0.0631, 0.4458, 0.8466], ["O", 0.2569, 0.345, 0.8613], ["Ge", 0.3267, 0.9779, 0.6377], ["Ge", 0.8471, 0.342, 0.7731], ["Hf", 0.7612, 0.4799, 0.8349], ["Ge", 0.1484, 0.6881, 0.6369], ["Ge", 0.2335, 0.3174, 0.8983], ["O", 0.6589, 0.891, 0.7674], ["Ge", 0.3156, 0.2651, 0.6385], ["O", 0.7519, 0.0244, 0.9124], ["O", 0.845, 0.7596, 0.6155], ["O", 0.9629, 0.6249, 0.8298], ["Hf", 0.2046, 0.1105, 0.857], ["O", 0.2235, 0.4032, 0.8064], ["O", 0.7683, 0.1215, 0.965], ["Ge", 0.74, 0.1552, 0.9316], ["O", 0.5809, 0.638, 0.8869], ["O", 0.5941, 0.8386, 0.8272], ["O", 0.0802, 0.7071, 0.887], ["O", 0.4807, 0.0059, 0.619], ["Ge", 0.9106, 0.5405, 0.6785], ["O", 0.0155, 0.0835, 0.6177], ["O", 0.0145, 0.3982, 0.7596], ["O", 0.1411, 0.1386, 0.8948], ["Ge", 0.5584, 0.4716, 0.893], ["O", 0.072, 0.5261, 0.9587], ["O", 0.8573, 0.8084, 0.9143], ["Hf", 0.5771, 0.1879, 0.8749]]}, "structure_after_r2scan": {"lattice_angstrom": [[9.567, 5.524, 0.0], [-9.567, 5.524, 0.0], [0.0, 0.0, 48.328]], "sites_fractional": [["Ga", 0.0012, 0.5046, 0.582], ["Ga", 0.1655, 0.8365, 0.5777], ["Ga", 0.9946, 0.0026, 0.5831], ["Ga", 0.1776, 0.3339, 0.5815], ["Ga", 0.3309, 0.669, 0.5792], ["Ga", 0.3289, 0.1646, 0.5792], ["Ga", 0.4959, 0.4962, 0.583], ["Ga", 0.6593, 0.8308, 0.5807], ["Ga", 0.5029, 0.008, 0.579], ["Ga", 0.6653, 0.3376, 0.5785], ["Ga", 0.8305, 0.6753, 0.5809], ["Ga", 0.827, 0.1616, 0.5805], ["N", 0.1646, 0.6688, 0.5665], ["N", 0.3339, 0.0015, 0.5664], ["N", 0.1629, 0.1635, 0.5669], ["N", 0.3355, 0.5064, 0.5669], ["N", 0.4977, 0.8382, 0.5674], ["N", 0.4948, 0.3319, 0.5672], ["N", 0.6612, 0.6667, 0.5666], ["N", 0.8288, 0.9954, 0.5674], ["N", 0.6675, 0.1709, 0.5656], ["N", 0.8352, 0.5073, 0.5683], ["N", 0.0008, 0.8401, 0.5676], ["N", 0.0021, 0.333, 0.5708], ["Ga", 0.1663, 0.6665, 0.5264], ["Ga", 0.3339, 0.0007, 0.5262], ["Ga", 0.1654, 0.1657, 0.5269], ["Ga", 0.3346, 0.5008, 0.527], ["Ga", 0.5004, 0.834, 0.5268], ["Ga", 0.4991, 0.3339, 0.5269], ["Ga", 0.6655, 0.6664, 0.5271], ["Ga", 0.8329, 0.9985, 0.5273], ["Ga", 0.667, 0.1671, 0.5261], ["Ga", 0.8342, 0.5019, 0.5274], ["Ga", 0.9992, 0.8348, 0.5271], ["Ga", 0.0007, 0.3332, 0.5282], ["N", 0.0, 0.5, 0.5136], ["N", 0.1667, 0.8333, 0.5136], ["N", 0.0, 0.0, 0.5136], ["N", 0.1667, 0.3333, 0.5136], ["N", 0.3333, 0.6667, 0.5136], ["N", 0.3333, 0.1667, 0.5136], ["N", 0.5, 0.5, 0.5136], ["N", 0.6667, 0.8333, 0.5136], ["N", 0.5, 0.0, 0.5136], ["N", 0.6667, 0.3333, 0.5136], ["N", 0.8333, 0.6667, 0.5136], ["N", 0.8333, 0.1667, 0.5136], ["Ga", 0.0, 0.5, 0.4731], ["Ga", 0.1667, 0.8333, 0.4731], ["Ga", 0.0, 0.0, 0.4731], ["Ga", 0.1667, 0.3333, 0.4731], ["Ga", 0.3333, 0.6667, 0.4731], ["Ga", 0.3333, 0.1667, 0.4731], ["Ga", 0.5, 0.5, 0.4731], ["Ga", 0.6667, 0.8333, 0.4731], ["Ga", 0.5, 0.0, 0.4731], ["Ga", 0.6667, 0.3333, 0.4731], ["Ga", 0.8333, 0.6667, 0.4731], ["Ga", 0.8333, 0.1667, 0.4731], ["N", 0.1667, 0.6667, 0.4598], ["N", 0.3333, 1.0, 0.4598], ["N", 0.1667, 0.1667, 0.4598], ["N", 0.3333, 0.5, 0.4598], ["N", 0.5, 0.8333, 0.4598], ["N", 0.5, 0.3333, 0.4598], ["N", 0.6667, 0.6667, 0.4598], ["N", 0.8333, 1.0, 0.4598], ["N", 0.6667, 0.1667, 0.4598], ["N", 0.8333, 0.5, 0.4598], ["N", 0.0, 0.8333, 0.4598], ["N", 1.0, 0.3333, 0.4598], ["Ga", 0.1667, 0.6667, 0.4193], ["Ga", 0.3333, 1.0, 0.4193], ["Ga", 0.1667, 0.1667, 0.4193], ["Ga", 0.3333, 0.5, 0.4193], ["Ga", 0.5, 0.8333, 0.4193], ["Ga", 0.5, 0.3333, 0.4193], ["Ga", 0.6667, 0.6667, 0.4193], ["Ga", 0.8333, 1.0, 0.4193], ["Ga", 0.6667, 0.1667, 0.4193], ["Ga", 0.8333, 0.5, 0.4193], ["Ga", 0.0, 0.8333, 0.4193], ["Ga", 1.0, 0.3333, 0.4193], ["N", 0.0, 0.5, 0.4061], ["N", 0.1667, 0.8333, 0.4061], ["N", 0.0, 0.0, 0.4061], ["N", 0.1667, 0.3333, 0.4061], ["N", 0.3333, 0.6667, 0.4061], ["N", 0.3333, 0.1667, 0.4061], ["N", 0.5, 0.5, 0.4061], ["N", 0.6667, 0.8333, 0.4061], ["N", 0.5, 0.0, 0.4061], ["N", 0.6667, 0.3333, 0.4061], ["N", 0.8333, 0.6667, 0.4061], ["N", 0.8333, 0.1667, 0.4061], ["Ga", 0.0, 0.5, 0.3656], ["Ga", 0.1667, 0.8333, 0.3656], ["Ga", 0.0, 0.0, 0.3656], ["Ga", 0.1667, 0.3333, 0.3656], ["Ga", 0.3333, 0.6667, 0.3656], ["Ga", 0.3333, 0.1667, 0.3656], ["Ga", 0.5, 0.5, 0.3656], ["Ga", 0.6667, 0.8333, 0.3656], ["Ga", 0.5, 0.0, 0.3656], ["Ga", 0.6667, 0.3333, 0.3656], ["Ga", 0.8333, 0.6667, 0.3656], ["Ga", 0.8333, 0.1667, 0.3656], ["N", 0.1667, 0.6667, 0.3524], ["N", 0.3333, 1.0, 0.3524], ["N", 0.1667, 0.1667, 0.3524], ["N", 0.3333, 0.5, 0.3524], ["N", 0.5, 0.8333, 0.3524], ["N", 0.5, 0.3333, 0.3524], ["N", 0.6667, 0.6667, 0.3524], ["N", 0.8333, 1.0, 0.3524], ["N", 0.6667, 0.1667, 0.3524], ["N", 0.8333, 0.5, 0.3524], ["N", 0.0, 0.8333, 0.3524], ["N", 1.0, 0.3333, 0.3524], ["H", 0.3333, 1.0, 0.3312], ["H", 0.1667, 0.1667, 0.3312], ["H", 0.3333, 0.5, 0.3312], ["H", 0.5, 0.8333, 0.3312], ["H", 0.6667, 0.6667, 0.3312], ["H", 0.6667, 0.1667, 0.3312], ["H", 0.8333, 0.5, 0.3312], ["H", 0.0, 0.8333, 0.3312], ["H", 1.0, 0.3333, 0.3312], ["Ga", 0.0051, 0.5007, 0.0006], ["Ga", 0.17, 0.832, 0.0011], ["Ga", 0.0012, 0.9992, 0.9989], ["Ga", 0.1608, 0.3275, 0.9993], ["Ga", 0.3417, 0.6649, 0.0024], ["Ga", 0.3339, 0.1626, 0.9989], ["Ga", 0.5012, 0.4966, 0.0002], ["Ga", 0.6697, 0.8325, 0.9993], ["Ga", 0.5028, 0.9991, 0.9989], ["Ga", 0.6685, 0.3304, 0.0014], ["Ga", 0.8344, 0.6662, 0.0022], ["Ga", 0.8279, 0.1624, 0.9997], ["N", 0.1703, 0.6655, 0.0134], ["N", 0.3348, 0.997, 0.0134], ["N", 0.1678, 0.1645, 0.0123], ["N", 0.3316, 0.492, 0.0131], ["N", 0.5061, 0.8356, 0.0133], ["N", 0.4992, 0.3281, 0.0134], ["N", 0.6669, 0.6649, 0.0142], ["N", 0.8363, 0.0004, 0.0131], ["N", 0.6639, 0.1639, 0.0141], ["N", 0.8395, 0.5014, 0.0135], ["N", 0.0037, 0.8318, 0.0133], ["N", 0.9959, 0.3318, 0.0131], ["Ga", 0.1668, 0.6666, 0.054], ["Ga", 0.3343, 0.0004, 0.0535], ["Ga", 0.167, 0.1662, 0.053], ["Ga", 0.333, 0.4979, 0.0536], ["Ga", 0.5021, 0.8351, 0.0536], ["Ga", 0.4993, 0.3322, 0.0535], ["Ga", 0.6661, 0.6668, 0.054], ["Ga", 0.8337, 0.0, 0.0533], ["Ga", 0.6659, 0.1659, 0.0539], ["Ga", 0.8343, 0.5002, 0.054], ["Ga", 0.0007, 0.8338, 0.0538], ["Ga", 0.999, 0.3327, 0.0536], ["N", 0.0, 0.5, 0.067], ["N", 0.1667, 0.8333, 0.067], ["N", 0.0, 0.0, 0.067], ["N", 0.1667, 0.3333, 0.067], ["N", 0.3333, 0.6667, 0.067], ["N", 0.3333, 0.1667, 0.067], ["N", 0.5, 0.5, 0.067], ["N", 0.6667, 0.8333, 0.067], ["N", 0.5, 0.0, 0.067], ["N", 0.6667, 0.3333, 0.067], ["N", 0.8333, 0.6667, 0.067], ["N", 0.8333, 0.1667, 0.067], ["Ga", 0.0, 0.5, 0.1075], ["Ga", 0.1667, 0.8333, 0.1075], ["Ga", 0.0, 0.0, 0.1075], ["Ga", 0.1667, 0.3333, 0.1075], ["Ga", 0.3333, 0.6667, 0.1075], ["Ga", 0.3333, 0.1667, 0.1075], ["Ga", 0.5, 0.5, 0.1075], ["Ga", 0.6667, 0.8333, 0.1075], ["Ga", 0.5, 0.0, 0.1075], ["Ga", 0.6667, 0.3333, 0.1075], ["Ga", 0.8333, 0.6667, 0.1075], ["Ga", 0.8333, 0.1667, 0.1075], ["N", 0.1667, 0.6667, 0.1207], ["N", 0.3333, 1.0, 0.1207], ["N", 0.1667, 0.1667, 0.1207], ["N", 0.3333, 0.5, 0.1207], ["N", 0.5, 0.8333, 0.1207], ["N", 0.5, 0.3333, 0.1207], ["N", 0.6667, 0.6667, 0.1207], ["N", 0.8333, 1.0, 0.1207], ["N", 0.6667, 0.1667, 0.1207], ["N", 0.8333, 0.5, 0.1207], ["N", 0.0, 0.8333, 0.1207], ["N", 1.0, 0.3333, 0.1207], ["Ga", 0.1667, 0.6667, 0.1612], ["Ga", 0.3333, 1.0, 0.1612], ["Ga", 0.1667, 0.1667, 0.1612], ["Ga", 0.3333, 0.5, 0.1612], ["Ga", 0.5, 0.8333, 0.1612], ["Ga", 0.5, 0.3333, 0.1612], ["Ga", 0.6667, 0.6667, 0.1612], ["Ga", 0.8333, 1.0, 0.1612], ["Ga", 0.6667, 0.1667, 0.1612], ["Ga", 0.8333, 0.5, 0.1612], ["Ga", 0.0, 0.8333, 0.1612], ["Ga", 1.0, 0.3333, 0.1612], ["N", 0.0, 0.5, 0.1745], ["N", 0.1667, 0.8333, 0.1745], ["N", 0.0, 0.0, 0.1745], ["N", 0.1667, 0.3333, 0.1745], ["N", 0.3333, 0.6667, 0.1745], ["N", 0.3333, 0.1667, 0.1745], ["N", 0.5, 0.5, 0.1745], ["N", 0.6667, 0.8333, 0.1745], ["N", 0.5, 0.0, 0.1745], ["N", 0.6667, 0.3333, 0.1745], ["N", 0.8333, 0.6667, 0.1745], ["N", 0.8333, 0.1667, 0.1745], ["Ga", 0.0, 0.5, 0.215], ["Ga", 0.1667, 0.8333, 0.215], ["Ga", 0.0, 0.0, 0.215], ["Ga", 0.1667, 0.3333, 0.215], ["Ga", 0.3333, 0.6667, 0.215], ["Ga", 0.3333, 0.1667, 0.215], ["Ga", 0.5, 0.5, 0.215], ["Ga", 0.6667, 0.8333, 0.215], ["Ga", 0.5, 0.0, 0.215], ["Ga", 0.6667, 0.3333, 0.215], ["Ga", 0.8333, 0.6667, 0.215], ["Ga", 0.8333, 0.1667, 0.215], ["N", 0.1667, 0.6667, 0.2282], ["N", 0.3333, 1.0, 0.2282], ["N", 0.1667, 0.1667, 0.2282], ["N", 0.3333, 0.5, 0.2282], ["N", 0.5, 0.8333, 0.2282], ["N", 0.5, 0.3333, 0.2282], ["N", 0.6667, 0.6667, 0.2282], ["N", 0.8333, 1.0, 0.2282], ["N", 0.6667, 0.1667, 0.2282], ["N", 0.8333, 0.5, 0.2282], ["N", 0.0, 0.8333, 0.2282], ["N", 1.0, 0.3333, 0.2282], ["H", 0.3333, 1.0, 0.2493], ["H", 0.1667, 0.1667, 0.2493], ["H", 0.3333, 0.5, 0.2493], ["H", 0.5, 0.8333, 0.2493], ["H", 0.6667, 0.6667, 0.2493], ["H", 0.6667, 0.1667, 0.2493], ["H", 0.8333, 0.5, 0.2493], ["H", 0.0, 0.8333, 0.2493], ["H", 1.0, 0.3333, 0.2493], ["Ge", 0.8311, 0.8277, 0.9489], ["Ge", 0.3877, 0.7793, 0.8353], ["O", 0.2633, 0.4384, 0.732], ["O", 0.0417, 0.7011, 0.6638], ["O", 0.3887, 0.3474, 0.9098], ["O", 0.9812, 0.9553, 0.674], ["O", 0.7932, 0.4598, 0.758], ["O", 0.9881, 0.7825, 0.7495], ["O", 0.2798, 0.7094, 0.914], ["O", 0.7418, 0.303, 0.8537], ["Ge", 0.5649, 0.5253, 0.777], ["Ge", 0.3428, 0.0011, 0.9463], ["O", 0.5081, 0.4805, 0.7039], ["Ge", 0.0445, 0.3659, 0.9401], ["O", 0.0619, 0.9077, 0.8551], ["O", 0.8429, 0.8981, 0.726], ["Ge", 0.7388, 0.0287, 0.8753], ["O", 0.5842, 0.0251, 0.8658], ["O", 0.0225, 0.5393, 0.6195], ["O", 0.5825, 0.3918, 0.8657], ["O", 0.3091, 0.8123, 0.6559], ["Ge", 0.883, 0.2878, 0.8357], ["O", 0.9869, 0.9568, 0.9621], ["O", 0.8242, 0.3747, 0.8082], ["O", 0.7049, 0.1861, 0.7627], ["O", 0.5921, 0.5116, 0.6163], ["O", 0.3337, 0.6166, 0.8508], ["Ge", 0.6484, 0.0728, 0.6405], ["O", 0.0016, 0.2337, 0.7127], ["O", 0.6821, 0.8193, 0.9619], ["O", 0.3541, 0.6637, 0.965], ["Ge", 0.0023, 0.093, 0.6537], ["O", 0.6396, 0.194, 0.6625], ["O", 0.3048, 0.3618, 0.611], ["O", 0.4105, 0.62, 0.6649], ["O", 0.1755, 0.2303, 0.6611], ["O", 0.3107, 0.1218, 0.6187], ["Ge", 0.2294, 0.6819, 0.9483], ["O", 0.47, 0.3327, 0.6565], ["O", 0.6333, 0.4924, 0.8065], ["O", 0.605, 0.1862, 0.9147], ["O", 0.9164, 0.2127, 0.8049], ["Ge", 0.0811, 0.226, 0.7994], ["O", 0.661, 0.294, 0.6145], ["O", 0.1718, 0.4216, 0.9138], ["O", 0.368, 0.1292, 0.8599], ["O", 0.3392, 0.0668, 0.6683], ["Ge", 0.6829, 0.8826, 0.7318], ["O", 0.6993, 0.3603, 0.9641], ["O", 0.0974, 0.2838, 0.9634], ["Ge", 0.2051, 0.4524, 0.841], ["O", 0.1229, 0.1245, 0.8191], ["O", 0.3085, 0.8449, 0.8577], ["O", 0.6897, 0.6999, 0.6681], ["Ge", 0.9854, 0.7335, 0.8595], ["O", 0.9893, 0.4476, 0.6791], ["O", 0.7771, 0.2938, 0.7089], ["O", 0.309, 0.6761, 0.6175], ["O", 0.7546, 0.8867, 0.8648], ["Ge", 0.5112, 0.7819, 0.7904], ["Ge", 0.3795, 0.3743, 0.7276], ["Ge", 0.6506, 0.1506, 0.728], ["O", 0.178, 0.8458, 0.6174], ["O", 0.4807, 0.1144, 0.7234], ["Ge", 0.2451, 0.8129, 0.8917], ["O", 0.8726, 0.6302, 0.7073], ["O", 0.0899, 0.198, 0.7642], ["O", 0.2928, 0.2084, 0.7135], ["Ge", 0.0914, 0.3239, 0.7422], ["O", 0.2015, 0.8227, 0.9606], ["O", 0.522, 0.4875, 0.963], ["Ge", 0.3315, 0.0782, 0.7047], ["O", 0.6946, 0.6372, 0.7538], ["O", 0.5859, 0.7575, 0.618], ["O", 0.8922, 0.3152, 0.9222], ["O", 0.314, 0.1257, 0.9611], ["O", 0.6849, 0.4973, 0.9157], ["O", 0.8834, 0.1645, 0.8594], ["O", 0.345, 0.7678, 0.7992], ["Ge", 0.5376, 0.6352, 0.6887], ["Ge", 0.8436, 0.6243, 0.7465], ["O", 0.5831, 0.9157, 0.6588], ["O", 0.8819, 0.1569, 0.6626], ["Ge", 0.9028, 0.2718, 0.6902], ["Ge", 0.4462, 0.7623, 0.6433], ["Ge", 0.7355, 0.7527, 0.8852], ["O", 0.1823, 0.9295, 0.7135], ["O", 0.7492, 0.0764, 0.6136], ["Ge", 0.623, 0.3336, 0.6464], ["O", 0.7996, 0.6602, 0.8654], ["O", 0.4857, 0.998, 0.9605], ["Ge", 0.6705, 0.4895, 0.9512], ["O", 0.5433, 0.7377, 0.7163], ["O", 0.7553, 0.4892, 0.6597], ["Hf", 0.9822, 0.8571, 0.7091], ["O", 0.4748, 0.6106, 0.7862], ["O", 0.8189, 0.6603, 0.9626], ["O", 0.3163, 0.9747, 0.9102], ["O", 0.6838, 0.0239, 0.7151], ["Ge", 0.6824, 0.6754, 0.6322], ["O", 0.4515, 0.3706, 0.7597], ["O", 0.0415, 0.4329, 0.8474], ["O", 0.2456, 0.3434, 0.862], ["Ge", 0.3249, 0.9772, 0.6379], ["Ge", 0.8452, 0.3478, 0.7729], ["Hf", 0.7449, 0.4771, 0.8354], ["Ge", 0.1465, 0.6878, 0.6366], ["Ge", 0.222, 0.3108, 0.899], ["O", 0.6284, 0.8914, 0.7658], ["Ge", 0.3112, 0.2635, 0.6387], ["O", 0.7411, 0.0281, 0.9116], ["O", 0.8436, 0.7553, 0.6158], ["O", 0.9479, 0.6204, 0.8323], ["Hf", 0.1829, 0.107, 0.8564], ["O", 0.2095, 0.4014, 0.8071], ["O", 0.7754, 0.1334, 0.9639], ["Ge", 0.7335, 0.1604, 0.931], ["O", 0.5587, 0.628, 0.8892], ["O", 0.5652, 0.8424, 0.8252], ["O", 0.0632, 0.7128, 0.8894], ["O", 0.4795, 0.0065, 0.6191], ["Ge", 0.9077, 0.5493, 0.6784], ["O", 0.0107, 0.0801, 0.6179], ["O", 0.0118, 0.4084, 0.7585], ["O", 0.1217, 0.1332, 0.8949], ["Ge", 0.544, 0.4646, 0.8941], ["O", 0.0665, 0.525, 0.9584], ["O", 0.8451, 0.812, 0.9137], ["Hf", 0.5529, 0.1811, 0.8751]]}, "definitions": "The barrier for holes is the channel's valence edge less the insulator's, and that for electrons is the insulator's conduction edge less the channel's. By our own rule, the glass's valence edge passes over one filled level for every 20 anions, which in oxides usually puts it 0.2 to 0.7 eV under the highest, and with nitrogen can put it further. Its conduction edge passes over up to as many empty levels that are spread over fewer than ten atoms.", "run_times": ["r²SCAN and HSE06 on the channel's crystal (4 atoms): 11 s on 16 vCPUs (Intel Xeon).", "melt, quench and vibrations of the glass with PET-MAD, 6 runs (114 atoms): 2,131 to 3,121 s each on 4 vCPUs (AMD EPYC).", "r²SCAN relaxation of the glass in the DFT code, 6 runs (114 atoms): 159 to 600 s each on 16 vCPUs (AMD EPYC, Intel Xeon).", "levels of the glass in the DFT code, once with HSE06 and twice with dielectric-dependent PBE0, 6 runs (114 atoms): 840 to 1,752 s each on 16 vCPUs (Intel Xeon).", "melt and quench of the insulator on the channel with PET-MAD, 10 runs (297 atoms): 1,336 to 2,138 s each on 16 vCPUs (AMD EPYC).", "r²SCAN relaxation of the stack in the DFT code, 10 runs (387 atoms): 383 to 816 s each on 16 vCPUs (AMD EPYC, Intel Xeon)."]}